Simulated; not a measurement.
{"formula": "LaCu3Zn", "space_group": "I4mm", "property": "relaxed structure and formation energy", "method": {"name": "r²SCAN", "program": "dft", "known_error": "On alloys and other crystals with few anions or none in our tests, it missed measured formation enthalpies by 0.05 eV per atom and volumes by 1.5% on average. Its competing phases and elements may have used any of our builds. Put on one zero, their energies agreed within 0.13 meV per atom in nine of ten, but about one magnetic run in fifty ended in another state."}, "notes": ["A learned potential took the relaxation's first steps, and DFT finished it. No distortion of lower symmetry was looked for, except any that an order of spins or orbitals brings, so the crystal may be unstable against one.", "The hull is built from a list of measured and predicted phases of these elements, in the same method. Most of those were relaxed by a learned potential and then loosely by DFT, which in a few left the potential's cell as it was.", "In our tests the cohesive energies of 22 transition metals missed by 0.4 eV per atom on average, and a compound carries its elements' errors in proportion.", "The states at the Fermi level are averaged over about 0.1 eV.", "A label such as Cu1 counts that element's sites, in the structure's order.", "The formation energy is relative to double hcp La, fcc Cu and hcp Zn.", "Our list of phases has no other structure of this formula, so none was compared."], "values": {"formation_energy_eV_per_atom": -0.166, "energy_above_hull_meV_per_atom": 54, "cohesive_energy_eV_per_atom": 3.58, "band_gap_eV": 0.0, "states_at_fermi_level_per_eV_per_atom": 0.49, "unenhanced_sommerfeld_coefficient_mJ_per_K2_per_mol_of_atoms": 1.16, "density_g_per_cm3": 7.44, "volume_Å3_per_atom": 17.62, "magnetic_order": "none", "dimensions_of_bonding": 3, "is_polar": true, "nearest_neighbours_Å": {"Cu–Zn": 2.42, "Cu–Cu": 2.43, "La–Cu": 3.15}, "neighbours": {"La": "13 Cu at 3.15 to 3.34 Å and 5 Zn (4 at 3.34 and 1 at 3.35 Å)", "Cu1": "1 Zn at 2.42 Å, 4 Cu at 2.43 Å and 5 La (1 at 3.33 and 4 at 3.34 Å)", "Cu2": "2 Cu at 2.43 Å, 2 Zn at 2.46 Å and 4 La (2 at 3.15 and 2 at 3.18 Å) [4 more Cu at 3.11 Å]", "Zn": "5 Cu (1 at 2.42 and 4 at 2.46 Å) and 5 La (4 at 3.34 and 1 at 3.35 Å)"}, "lowest_mixture_of_other_formulas": [{"formula": "LaCu5Zn", "space_group": "Pnma", "share_of_atoms": 0.4, "formation_energy_eV_per_atom": -0.18, "structure_is_from": "Alexandria"}, {"formula": "La2Cu5Zn5", "space_group": "Pmmm", "share_of_atoms": 0.343, "formation_energy_eV_per_atom": -0.285, "structure_is_from": "Alexandria"}, {"formula": "LaCu2", "space_group": "P6/mmm", "share_of_atoms": 0.257, "formation_energy_eV_per_atom": -0.195, "structure_is_from": "the Materials Project"}], "energy_above_that_mixture_meV_per_atom": 54}, "structure": {"cell": {"a": 4.4, "c": 9.1}, "sites": [["La", "2a", 0, 0, 0], ["Cu", "2a", 0, 0, 0.3662], ["Cu", "4b", 0, 0.5, 0.2529], ["Zn", "2a", 0, 0, 0.6322]], "relaxed_in": "r²SCAN", "before_relaxation": {"source": "a calculated one from the Alexandria database", "space_group": "I4mm", "cell": {"a": 4.323, "c": 9.662}, "sites": [["La", "2a", 0, 0, 0], ["Cu", "2a", 0, 0, 0.3774], ["Cu", "4b", 0, 0.5, 0.2551], ["Zn", "2a", 0, 0, 0.63]]}}, "notes_on_the_results": {"notes": ["No lower state came from starting with parallel or opposed spins."]}, "run_times": {"relaxation_and_ground_state": ["The learned potential PET-MAD, first guess at the structure, which DFT may not use (5 atoms): 8 s on 4 vCPUs (AMD EPYC).", "r²SCAN single point, 11 runs: from 6 s (5 atoms, 432 k-points, light settings) to 41 s (10 atoms, 216 k-points, spin-polarised, light settings) on 4 vCPUs (AMD EPYC), summing to 2.3 min.", "r²SCAN single point (10 atoms, 256 k-points, spin-polarised, light settings): 17 s on 16 vCPUs (AMD EPYC).", "r²SCAN relaxation (5 atoms, 432 k-points, 6 steps): 12 s on 4 vCPUs (AMD EPYC).", "r²SCAN single point with band energies (5 atoms, 600 k-points, bands at 210 k-points): 20 s on 4 vCPUs (AMD EPYC).", "Together these used 16 vCPU-minutes."]}}